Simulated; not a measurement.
{"formula": "C4H6DyFO6", "space_group": "C2/m", "property": "refractive index and optical absorption", "method": {"name": "r²SCAN+rVV10 by independent particles, moved to HSE06's gap, without excitons, local fields, phonons or spin–orbit coupling", "program": "our DFT code"}, "notes": ["Local fields would lower the index and the absorption most for light polarised perpendicular to its layers. In our tests on four layered semiconductors, that index less the one within the layers was 0.2 to 0.6 too high, so a large birefringence may be half the real one, and a small one many times too small or of the wrong sign. The 4f electrons of Dy are held in the core, so every transition from or to them is missing, and the real crystal can absorb light below these onsets.", "The onsets share the error of HSE06's gap. In our tests on 19 crystals other than halides to which it gave over 6 eV, HSE06 missed the measured gap, mostly an edge of absorption, by 0.65 eV on average, and was usually too narrow.", "Coordinates of k are in the reciprocal axes of the conventional cell.", "The remaining notes are on the crystal's structure and ground state.", "Dy is calculated as trivalent, with its 4f electrons held in the core, so their moment and levels are left out. Its PAW file is pslibrary's, regenerated with an added f projector that was set by agreement with VASP.", "The gap in r²SCAN+rVV10 is usually too narrow, but the 4f levels that are left out, above all Pr's and Tb's, can really lie inside a wide gap, and make the real one narrower still."], "structure": {"cell": {"a": 9.018, "b": 9.714, "c": 8.809, "beta": 119.22}, "sites": [["Dy", "4i", 0.1003, 0, 0.2358], ["H", "8j", 0.0504, 0.3906, 0.242], ["H", "8j", 0.1223, 0.3359, 0.9596], ["H", "8j", 0.1698, 0.078, 0.5835], ["C", "8j", 0.0872, 0.3752, 0.8301], ["C", "8j", 0.1324, 0.2707, 0.7319], ["O", "4i", 0.2067, 0, 0.5399], ["O", "4i", 0.3257, 0, 0.1594], ["O", "8j", 0.079, 0.1492, 0.7211], ["O", "8j", 0.2206, 0.3088, 0.6652], ["F", "4g", 0, 0.1312, 0]], "relaxed_in": "r²SCAN+rVV10", "starting_structure": "a measured one from the Crystallography Open Database"}, "values": {"refractive_index_at_long_wavelengths": 1.61, "electronic_permittivity": 2.6, "refractive_index_at_589_nm": 1.63, "refractive_index_at_589_nm_by_polarisation": {"at 54° from c": 1.52, "at 24° from a": 1.68, "along b": 1.68}, "birefringence_at_long_wavelengths": 0.147, "birefringence_at_589_nm": 0.154, "abbe_number": 64, "onset_of_direct_absorption_at_1_per_μm_eV": 6.85, "onset_above_band_gap_eV": 0.25, "onset_of_direct_absorption_at_10_per_μm_eV": 7.33, "direct_absorption_at_589_nm_per_μm": 0, "efficiency_of_an_ideal_solar_cell_0.5_μm_thick_by_direct_absorption_percent": 0.0}, "ground_state": {"method": "r²SCAN+rVV10", "program": "our DFT code", "energy_above_hull_meV_per_atom": 127, "magnetic_order_without_4f_moments": "none"}, "notes_on_the_results": {"notes": ["Every transition is moved up by 1.30 eV, which makes the least direct gap 6.72 eV, as in HSE06. The band gap in HSE06 is 6.60 eV, and without phonons nothing is absorbed between the two.", "The transition across r²SCAN+rVV10's least direct gap, at the zone-boundary point k = (1, 0, −0.5), is forbidden or nearly so: its Kane energy 2|p|²/m is under 0.01 eV. The first transition at that point whose mean Kane energy is 1 eV or more lies 0.66 eV higher.", "Some polarisation reaches 1 per μm at 6.77 eV, and at 6.95 eV all of them do, a spread of 0.18 eV. The first polarisation lies nearly perpendicular to the ab plane and the last along b, 90° apart.", "Up to 14 eV, the mean ε₂, smoothed, has peaks of 2.2 at 7.9 eV, 2.2 at 10.9 eV, 2.3 at 12.6 eV and 2.4 at 13.4 eV.", "The remaining notes are on the crystal's structure and ground state.", "Its volume ends 6% smaller than in the measured structure from which it began. The calculation leaves out thermal and zero-point expansion."], "on_the_method": {"known_error": "We have no test with 4f electrons held in the core, and in our tests on 54 other crystals with direct gaps over 1.2 eV, it missed the refractive index measured below the gap by 3% on average."}}, "run_times": {"this_property": ["Our DFT code, HSE06 single point with band energies (36 atoms, 18 k-points, bands at 5 k-points): 1.8 min on 16 vCPUs (AMD EPYC).", "Our DFT code, r²SCAN+rVV10 single point with independent-particle optics, 2 runs (36 atoms, 54 k-points): 22 s (1 k-point for the optics, 68 empty bands) and 3.2 min (95 empty bands) on 16 vCPUs (AMD EPYC).", "Together these used 86 vCPU-minutes."]}}